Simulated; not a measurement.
{"formula": "NH4CdPO4·H2O", "space_group": "Pnma", "property": "band gap", "method": {"name": "HSE06, without phonons or spin–orbit coupling, but for the values that name the coupling", "program": "dft"}, "notes": ["HSE06's band edges were sought on its k-mesh, at points where the ground state's bands lie at or near their edges, and where its own levels pointed to a narrower gap. So a place that symmetry doesn't fix is usually taken from those bands, and is only rough.", "Coordinates of k are in the reciprocal axes of the conventional cell."], "structure": {"cell": {"a": 17.821, "b": 5.782, "c": 4.915}, "sites": [["N", "4c", 0.0131, 0.25, 0.247], ["H", "4c", 0.4816, 0.25, 0.0735], ["H", "4c", 0.4791, 0.25, 0.4261], ["H", "8d", 0.0456, 0.1034, 0.2451], ["H", "8d", 0.1479, 0.1161, 0.8212], ["Cd", "4c", 0.235, 0.25, 0.3682], ["P", "4c", 0.3547, 0.25, 0.79], ["O", "4c", 0.1412, 0.25, 0.7015], ["O", "4c", 0.335, 0.25, 0.0905], ["O", "4c", 0.4404, 0.25, 0.7521], ["O", "8d", 0.1796, 0.5356, 0.141]], "relaxed_in": "r²SCAN+rVV10", "starting_structure": "a calculated one from the Materials Project"}, "values": {"band_gap_eV": 5.27, "gap_type": "indirect, but nearly direct", "valence_top_at": "near k = (0, 0, 0.25)", "conduction_bottom_at": "Γ", "least_direct_gap_eV": 5.3, "least_direct_gap_at": "Γ", "band_gap_with_spin_orbit_eV": 5.27}, "ground_state": {"method": "r²SCAN+rVV10", "program": "dft", "energy_above_hull_meV_per_atom": 0, "band_gap_eV": 4.03, "magnetic_order": "none"}, "notes_on_the_results": {"notes": ["Spin–orbit coupling doesn't change the gap in r²SCAN on this structure, and so is taken not to change HSE06's."], "on_the_method": {"known_error": "In our tests on crystals other than halides to which it gave 4 to 6 eV, HSE06 missed 14 measured band gaps by 0.4 eV on average, nearly always too narrow, and 28 edges of absorption by as much, either way."}}, "run_times": {"this_property": ["HSE06 single point with band energies (56 atoms, 12 k-points, bands at 7 k-points): 46 s on 16 vCPUs (AMD EPYC).", "r²SCAN single point (56 atoms, 18 k-points): 18 s on 4 vCPUs (AMD EPYC).", "r²SCAN single point (56 atoms, 100 k-points): 15 s on 16 vCPUs (AMD EPYC).", "r²SCAN single point with band energies, 2 runs (56 atoms, 18 k-points): 13 s (bands at 12 k-points) and 15 s (bands at 43 k-points) on 16 vCPUs (AMD EPYC).", "r²SCAN+SOC single point with band energies (56 atoms, 18 k-points, with a search for the band edges over many further k-points): 40 s on 16 vCPUs (AMD EPYC).", "Together these used 36 vCPU-minutes.", "Of these, the runs added for a study of the band edges with spin–orbit coupling (methods run: r²SCAN, r²SCAN+SOC) used 23 vCPU-minutes.", "A calculation may also rest on runs that weren't added for it."]}}